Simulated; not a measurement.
{"formula": "Ga2O3", "space_group": "C2/m", "property": "relaxed structure and ground state", "method": {"name": "r²SCAN+D3", "program": "dft", "in_general": "The crystal is relaxed with density functional theory in a plane-wave PAW code, using r²SCAN+D3, with spin. That is r²SCAN, a meta-GGA functional, with the D3(BJ) correction for dispersion forces. DFT starts from a learned potential's guess (PET-MAD or PET-OMat) where that lies near the starting structure, and from the starting structure too where the guess goes far. A few collinear magnetic orders are tried wherever a moment survives, and the relaxation keeps the starting symmetry unless such an order lowers it. All this is at 0 K, for perfectly ordered crystals, without zero-point energy, spin–orbit coupling or a Hubbard U. D3 adds an attraction between pairs of atoms, whose strength goes by their elements and their numbers of neighbours. It is used with Becke–Johnson damping and without its three-body term. D4 has one, but its pair terms differ too, since they depend on charges and have other fitted numbers. In the binding between layers, chains or molecules, that difference outweighed the triples in about half of 38 crystals that we compared. For some elements the pairs' strength can change abruptly with the number of neighbours, which put steps of up to 75 meV per atom in the energies of their measured crystals as we scaled the cells. Such steps turned up with Cr, Mn, Fe, Co, Ni, Ge, Mo, Tc, Ru, Pd, In, Sn, W, Re, Tl and Pb, though seldom with some of them."}, "structure": {"cell": {"a": 12.212, "b": 3.032, "c": 5.796, "beta": 103.8}, "sites": [["Ga", "4i", 0.0908, 0, 0.2951], ["Ga", "4i", 0.3411, 0, 0.1856], ["O", "4i", 0.1651, 0, 0.6092], ["O", "4i", 0.1731, 0, 0.0628], ["O", "4i", 0.4963, 0, 0.7557]], "relaxed_in": "r²SCAN+D3", "starting_structure": "a measured one from the Crystallography Open Database", "before_relaxation": {"space_group": "C2/m", "cell": {"a": 12.214, "b": 3.037, "c": 5.798, "beta": 103.83}, "sites": [["Ga", "4i", 0.0905, 0, 0.2946], ["Ga", "4i", 0.3413, 0, 0.186], ["O", "4i", 0.1645, 0, 0.6098], ["O", "4i", 0.1733, 0, 0.0632], ["O", "4i", 0.4959, 0, 0.7566]]}}, "values": {"volume_Å3_per_atom": 10.42, "density_g_per_cm3": 5.97, "formation_energy_eV_per_atom": -2.123, "band_gap_eV": 3.09, "least_direct_gap_eV": 3.12, "magnetic_order": "none"}, "measured": ["Measured at 273 K: a = 12.214 Å, b = 3.037 Å, c = 5.798 Å and β = 103.83° (Åhman et al., Acta Crystallographica C, 1996; COD 2004987). The relaxed volume is 0.2% smaller. In the measured cell, the relaxed fractional coordinates put every atom within 0.01 Å of its measured place."], "notes_on_the_results": {"notes": ["Relaxed Ga₂O₃: space group C2/m, 10 atoms in the primitive cell, 10.42 Å³ per atom, 5.97 g/cm³", "Neighbours: Ga1 has 4 O (1 at 1.83, 2 at 1.84 and 1 at 1.86 Å) [GaO₄ tetrahedron, angles 106 to 120°]. Ga2 has 6 O at 1.93 to 2.07 Å [GaO₆ octahedron, angles 81 to 103°]. O1 has 3 Ga (1 at 1.83 and 2 at 1.94 Å). O2 has 4 Ga (1 at 1.86, 1 at 2.01 and 2 at 2.07 Å). O3 has 3 Ga (2 at 1.84 and 1 at 1.93 Å). The shortest Ga–Ga distance is 3.03 Å.", "Formation energy: −2.123 eV per atom, from α-Ga (space group Cmce) and O₂ molecules.", "Magnetism: no moments survive from a start with parallel spins.", "Band gap (r²SCAN+D3): 3.09 eV, indirect, from a point near k = (1, 0.1, −0.5) to Γ. The least direct gap is 3.12 eV, at Γ. Here k is in the reciprocal axes of the conventional cell."]}, "run_times": {"this_calculation": ["r²SCAN+D3 single point, 2 runs (10 atoms): 12 s (405 k-points) and 14 s (96 k-points, spin-polarised) on 4 vCPUs (AMD EPYC).", "r²SCAN+D3 relaxation (10 atoms, 96 k-points, 6 steps): 21 s on 4 vCPUs (AMD EPYC).", "r²SCAN+D3 single point with band energies, 3 runs (10 atoms, 96 k-points): from 6 s (bands at 34 k-points) to 17 s (bands at 15 k-points) on 4 vCPUs, summing to 37 s.", "s-dftd3, D3 dispersion energies at several volumes (10 atoms): 2 s on 4 vCPUs (AMD EPYC).", "Together these used 5.7 vCPU-minutes."]}}